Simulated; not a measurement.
{"formula": "Ba4MgZn3", "space_group": "P4/mmm", "property": "optical response and colour of a metal", "method": {"name": "r²SCAN", "program": "dft", "known_error": "In our tests on 21 metals, its reflectance near 633 nm missed the measured one by 4 percentage points in the median, but by 19 to 28 in copper, TiN and AuAl₂, and in an earlier test by 38 in VN."}, "notes": ["The spectrum is that of independent particles, without local fields or spin–orbit coupling. The free electrons' damping isn't calculated, but taken as 0.1 eV. The transitions between bands are smeared by 0.1 eV, and their lifetimes, which would smooth peaks and dips, are left out.", "A reflectance is a flat surface's at normal incidence, and the colour is that of its mirror reflection in daylight. They and ε are means over polarisations. The film is free-standing and has that mean ε, and the sunlight is AM1.5G. The sphere is far smaller than the wavelength, and a value for a range is a mean over photon energy. The dip is the lowest clear local minimum from 390 to 750 nm, and its place is only rough.", "The lowest plasmon is taken as the first energy at which ε₁ rises through zero with an ε₂ under 2, or under 5 if that zero is sharp. The strongest peak of energy loss can lie far higher. Over 8 eV ε₁ often grazes zero, so the plasmon can be many eV wide, and another zero could have counted. Its energy hasn't been tested against measurement."], "values": {"unscreened_plasma_energy_of_free_electrons_eV": 4.15, "least_unscreened_plasma_energy_over_polarisations_eV": 3.96, "polarisation_of_plasmon_and_onset": "none, as they are those of the mean ε", "lowest_plasmon_eV": 8.13, "interband_onset_eV": null, "reflectance_percent": {"450 nm": 58, "550 nm": 62, "633 nm": 50, "650 nm": 48}, "permittivity_at_633_nm": {"ε1": -1.4, "ε2": 14}, "dip_in_reflectance": {"wavelength_nm": 670, "reflectance_percent": 47}, "interband_ε2": {"0.5 eV": 35, "0.75 eV": 29, "1 eV": 25, "1.25 eV": 15, "1.5 eV": 9.4, "2 eV": 14, "3 eV": 4.7, "5 eV": 2.2}, "plasmonic_quality_−ε1/ε2_at_633_nm": 0.1, "colour_CIELAB": {"L*": 82, "a*": -9, "b*": 1, "C*": 9}, "sunlight_absorbed_by_an_opaque_piece_percent": 38, "daylight_through_a_10_nm_film_percent": 33, "width_of_hyperbolic_range_eV": 0.0, "absorption_of_a_small_sphere_in_water_um2_per_um3": {"400 to 700 nm": 34, "700 to 1350 nm": 9.3}, "mean_interband_ε2_from_800_to_2500_nm": 22}, "structure": {"cell": {"a": 5.87, "c": 8.32}, "sites": [["Ba", "4i", 0, 0.5, 0.2618], ["Mg", "1a", 0, 0, 0], ["Zn", "1b", 0, 0, 0.5], ["Zn", "1c", 0.5, 0.5, 0], ["Zn", "1d", 0.5, 0.5, 0.5]], "relaxed_in": "r²SCAN", "starting_structure": "a calculated one from the Alexandria database"}, "ground_state": {"method": "r²SCAN", "program": "dft", "energy_above_hull_meV_per_atom": 52, "magnetic_order": "none"}, "notes_on_the_results": {"notes": ["The free electrons' plasma energy is 4.15 eV (4.2 across c and 4.0 along c). The mean ε₁ first rises through zero at 3.60 eV, but with an ε₂ of 4.0 that is too damped to count as a plasmon. With such a loss a zero counts only if its width is under a fifth of its energy, and this one's width is 2.27 eV. The lowest zero that is sharp, or has little loss, is the plasmon at 8.13 eV.", "Up to 8 eV, the mean ε₂ of the transitions between bands has local peaks of 15 at 2.1 eV, 6.1 at 4.0 eV and 2.2 at 5.9 eV. It is already over 1 at 0.3 eV, the lowest energy that is looked at, so no onset is given. A clear window, in which it stays under 1 just above the plasmon, is looked for only where the plasmon lies under 5 eV.", "Between 0.5 and 5 eV, a small sphere of it in water absorbs with its most prominent peak at 4.95 eV, where its cross-section for each volume is 184 μm² per μm³ and ε is −2.7 + 2.5i for the polarisation that absorbs most. The sphere's plasmon needs ε₁ near −3.5 and a small ε₂.", "From 3.58 eV to 3.83 eV, ε₁ is negative for one polarisation and positive for another. But to count as hyperbolic it has to be larger in size than ε₂ in both, and no such range is 0.05 eV wide. Within that stretch it comes nearest at 3.68 eV, where ε is 0.47 + 4.6i across c and −0.31 + 4.8i along c."]}, "run_times": {"this_property": ["r²SCAN single point with independent-particle optics (8 atoms, 216 k-points, 141 bands, k·p interpolation between the k-points): 1.9 min on 4 vCPUs (AMD EPYC)."]}}